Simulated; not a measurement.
{"reaction": "GaCl3(OMe2) → GaCl3 + Me2O", "what": "Loss of OMe2 from trichloro(dimethyl ether)gallium as a neutral molecule, in the gas", "ligands": {"OMe2": "dimethyl ether"}, "about": "Each species is calculated as one uncharged molecule in vacuum, in its lowest form found, whatever its form in a real solid, liquid or vapour. Molecules are chosen to fill series, and some have never been made.", "series": ["Loss of OMe2 from MCl3(OMe2) as a neutral molecule, in the gas", "Loss of L from GaCl3L as a neutral molecule, in the gas", "Loss of OMe2 from Ga(OMe2)Z3 as a neutral molecule, in the gas"], "method": {"program": "The DFT code, in Gaussian basis sets, with all electrons and scalar relativity (X2C).", "structures": "Shapes, conformers and spins were searched with the learned potential OrbMol-v2. The lowest few of each spin were then relaxed in PBE0-D3(BJ), which also gave the harmonic vibrations. That used x2c-TZVPPall on C and H, and the energies' basis on other atoms.", "energies": "Single points on those structures, each with a search for lower electronic states, in x2c-TZVPPall (quadruple zeta from K on) with added diffuse functions, and with no counterpoise correction. Open shells are unrestricted, and so is a singlet where that lowers it. Each species has the spin that is lowest in ωB97M-V, which is the main method. ωB97M(2) is a double hybrid.", "CCSD(T)": "On restricted Hartree–Fock orbitals, in x2c-TZVPPall, plus MP2's change on going to x2c-QZVPPall with added diffuse functions. Hf to Hg instead have cc-pwCVTZ-PP and cc-pwCVQZ-PP, with core potentials. The valence is correlated, with any shells just under it, and the rest is frozen. It isn't extrapolated to a complete basis.", "thermal_terms": "An ideal gas at 1 bar, of rigid rotors with PBE0-D3(BJ)'s unscaled harmonic vibrations. The entropy of modes under about 100 cm⁻¹ is damped by Grimme's formula. Only one conformer counts, so entropies and free energies of floppy molecules are rough. All the methods share these terms, and the spin–orbit shift.", "charges_and_bond_orders": "Intrinsic charges and spin populations come from the DFT code's own form of intrinsic atomic orbitals, and bond orders are Wiberg–Mayer indices in similar orbitals.", "spin_orbit_coupling": "Only degenerate radicals' first-order lowering is counted, from their PBE0 orbitals, or for a free atom from the DFT code's built-in PBE atom."}, "check_against_measurements": "On 25 measured binding enthalpies of neutral ligands (mostly CO on transition metals, and amines and ethers on group 13), ωB97M-V is off by a mean of 13 kJ/mol (12%), and misses the marks that were set beforehand. Its changes between like molecules are 52% off, and 23 of the 27 clear ones have the right sign. The other methods' mean errors are PBE0-D3(BJ) 14% (a miss), r²SCAN-D4 17% (a miss), ωB97M(2) 27% (a miss), CCSD(T) 9.9% on 18. CCSD(T)'s leaves out 2 cases with a free Cu atom or opposed spins, withheld by a rule made after this check showed that such values can be far off.", "check_of_the_search": "Of 139 random reactions that were searched again, with 2.5 times the effort and other random starts, 0 of 263 species and 2 of 32 saddles came out over 4 kJ/mol lower. The largest fall in a barrier was 41 kJ/mol (13%). The reaction enthalpies moved by a mean of 0.1 kJ/mol (0.04%). That leaves out 1 whose repeat hadn't ended.", "products_less_reactants": {"enthalpy_at_298_K_kJ_per_mol": {"ωB97M-V": 102.8, "PBE0-D3(BJ)": 95.7, "r²SCAN-D4": 100.6, "ωB97M(2)": 105.1, "CCSD(T)": 105.9}, "agreement": "The 5 values agree on its sign. They span 10 kJ/mol, or 10% of ωB97M-V's.", "its_parts_kJ_per_mol": {"ωB97M-V electronic energy": 110.6, "spin–orbit shift": 0.0, "PBE0-D3(BJ) zero-point energy": -7.3, "heating to 298 K": -0.4}, "PBE0-D3(BJ)_entropy_at_298_K_J_per_mol_K": 151, "ωB97M-V_Gibbs_energy_at_1_bar_kJ_per_mol": {"298 K": 58, "500 K": 26, "700 K": -5}, "D3(BJ)_dispersion's_part_of_PBE0's_value_kJ_per_mol": 16.1}, "the_broken_bond_in_PBE0-D3(BJ)": {"ligand": "OMe2", "distances_Å": {"Ga–O": 2.038}, "bond_order": 0.35, "relaxed_force_constant_N_per_m": 99, "ligand's_intrinsic_charge_e": 0.23, "ligand's_Bader_charge_e": 0.08, "electronic_energy_to_part_the_unrelaxed_fragments_kJ_per_mol": 132, "their_relaxation_afterwards_kJ_per_mol": {"the rest": -23, "the ligand": -5}}, "ceilings_on_the_rate": {"method": "A rough ceiling, as no path was searched: the equilibrium constant, times the rate at which the two products would rejoin if every collision of hard spheres 5 Å across did so, and at most kT/h. A barrier to rejoining, a change of spin or the need to line up makes the real rate lower, perhaps by powers of ten. It's the forward rate alone, in the high-pressure limit, so a small molecule at a reactor's pressure can be far slower, and a surface far faster. The rates aren't checked against measurements, and an error of 10 kJ/mol changes one 8-fold at 300 °C. The methods share their entropies, whose error can be tenfold too, and isn't in the spread.", "200 °C": {"log10_of_the_rate_per_s": {"ωB97M-V": 6.5, "PBE0-D3(BJ)": 7.2, "r²SCAN-D4": 6.7, "ωB97M(2)": 6.2, "CCSD(T)": 6.1}, "spread_across_methods_in_powers_of_ten": 1.1, "in_ωB97M-V": {"set_by": "the products' parting", "ΔH_kJ_per_mol": 100, "log10_of_the_prefactor_of_exp(−ΔH/RT)_per_s": 17.5}}, "300 °C": {"log10_of_the_rate_per_s": {"ωB97M-V": 8.4, "PBE0-D3(BJ)": 9.1, "r²SCAN-D4": 8.6, "ωB97M(2)": 8.2, "CCSD(T)": 8.1}, "spread_across_methods_in_powers_of_ten": 0.9, "in_ωB97M-V": {"set_by": "the products' parting", "ΔH_kJ_per_mol": 98, "log10_of_the_prefactor_of_exp(−ΔH/RT)_per_s": 17.4}}, "400 °C": {"log10_of_the_rate_per_s": {"ωB97M-V": 9.8, "PBE0-D3(BJ)": 10.3, "r²SCAN-D4": 10.0, "ωB97M(2)": 9.6, "CCSD(T)": 9.5}, "spread_across_methods_in_powers_of_ten": 0.8, "in_ωB97M-V": {"set_by": "the products' parting", "ΔH_kJ_per_mol": 97, "log10_of_the_prefactor_of_exp(−ΔH/RT)_per_s": 17.3}}}, "species": [{"species": "GaCl3(OMe2)", "name": "trichloro(dimethyl ether)gallium", "formula": "C2H6Cl3GaO", "spin": "singlet", "starts_relaxed": {"by the learned potential": 32, "by DFT, until clearly higher": 1}, "in_PBE0-D3(BJ)": {"bonds_to_the_centre": [{"ligand": "Cl", "count": 3, "distances_Å": {"Ga–Cl": 2.136}, "bond_order": 0.9, "relaxed_force_constant_N_per_m": 234, "ligand's_intrinsic_charge_e": -0.34}, {"ligand": "OMe2", "count": 1, "distances_Å": {"Ga–O": 2.038}, "bond_order": 0.35, "relaxed_force_constant_N_per_m": 99, "ligand's_intrinsic_charge_e": 0.23}], "angles_degrees": {"Cl–Ga–Cl": [117, 118], "Cl–Ga–O": [99, 101]}, "centre's_charge_e": {"intrinsic": 0.8, "Bader": 1.7}, "dipole_moment_D": 5.6, "highest_filled_level_eV": -8.71, "orbital_gap_eV": 7.81, "zero_point_energy_kJ_per_mol": 227.1, "entropy_at_298_K_J_per_mol_K": 438, "strongest_harmonic_infrared_bands_[cm⁻¹,km/mol]": [[425, 81], [434, 82], [922, 91], [1093, 80], [3056, 48]], "atoms_Å": "Ga 0.000 0.000 0.000; Cl 1.557 0.386 -1.411; Cl -1.226 -1.723 -0.367; Cl -0.964 1.685 0.893; C 1.979 -1.786 1.286; O 1.075 -0.715 1.577; C 0.348 -0.928 2.791; H 2.684 -1.879 2.112; H 1.423 -2.716 1.149; H 2.503 -1.522 0.372; H -0.281 -0.055 2.945; H 1.061 -1.029 3.609; H -0.267 -1.826 2.704"}}, {"species": "GaCl3", "name": "gallium trichloride", "formula": "Cl3Ga", "spin": "singlet", "starts_relaxed": {"by the learned potential": 16, "by DFT, until clearly higher": 3}, "in_PBE0-D3(BJ)": {"bonds_to_the_centre": [{"ligand": "Cl", "count": 3, "distances_Å": {"Ga–Cl": 2.102}, "bond_order": 1.0, "relaxed_force_constant_N_per_m": 270, "ligand's_intrinsic_charge_e": -0.28}], "angles_degrees": {"Cl–Ga–Cl": [120]}, "centre's_charge_e": {"intrinsic": 0.84, "Bader": 1.62}, "dipole_moment_D": 0.01, "highest_filled_level_eV": -9.49, "orbital_gap_eV": 7.36, "zero_point_energy_kJ_per_mol": 10.2, "entropy_at_298_K_J_per_mol_K": 325, "strongest_harmonic_infrared_bands_[cm⁻¹,km/mol]": [[124, 14], [140, 11], [467, 178]], "atoms_Å": "Ga 0.000 0.000 0.000; Cl 0.460 -2.047 0.132; Cl -1.877 0.615 -0.720; Cl 1.421 1.433 0.589"}}, {"species": "Me2O", "name": "dimethyl ether", "formula": "C2H6O", "smiles": "COC", "spin": "singlet"}], "run_times": ["search over shapes, conformers and spins, with the learned potential OrbMol-v2, 3 runs (4 to 13 atoms): 13 to 49 s each on 4 vCPUs (AMD EPYC).", "PBE0-D3(BJ) relaxations and vibrations, in the DFT code (13 atoms): 127 s on 8 vCPUs (AMD EPYC).", "single points in four functionals, with PBE0's charges and bond orders, in the DFT code (13 atoms): 80 s on 8 vCPUs (AMD EPYC).", "PBE0-D3(BJ) relaxations and vibrations, in the DFT code, 2 runs (4 to 9 atoms): 11 to 84 s each on 4 vCPUs (AMD EPYC).", "single points in four functionals, with PBE0's charges and bond orders, in the DFT code, 2 runs (4 to 9 atoms): 20 to 22 s each on 4 vCPUs (AMD EPYC).", "CCSD(T) in a triple-zeta basis, and MP2 in a quadruple-zeta one, in the DFT code (13 atoms): 151 s on 16 vCPUs (AMD EPYC).", "CCSD(T) in a triple-zeta basis, and MP2 in a quadruple-zeta one, in the DFT code, 2 runs (4 to 9 atoms): 9 s each on 8 vCPUs (AMD EPYC).", "PBE0-D3(BJ) single points of the two unrelaxed fragments, in the DFT code (4 atoms): 11 s on 4 vCPUs (AMD EPYC)."]}